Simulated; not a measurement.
{"formula": "LuBiO4", "space_group": "C2/c", "property": "orbital make-up of the electronic states", "method": {"name": "r²SCAN, with Löwdin's projections of the states", "program": "our DFT code", "known_error": "In our tests on 61 crystals, our DFT code and VASP agreed within 0.05 eV on a centre and 1 point on a share nine times in ten, but another choice of orbitals often changes a share by 10 to 60% of itself, and typically moves a centre by 0.1 eV, or by 0.3 for an early metal's d and 0.7 for a metal's p."}, "notes": ["Our DFT code projects the states on free atoms' orbitals, made orthogonal by Löwdin's method, and our own script averages over energy, so counts and shares are approximate.", "A shell's centre is the mean energy of the middle 80% of its filled states, over all its element's atoms, and its marks are the means around their 10% and 90% points. Its count includes its share of the bonds, so a formally empty shell has one too.", "What a shell has below the lowest energy that is counted, as in the 2s bands of N, O and F, is left out, so its count can be short.", "Energies are from the valence-band top, and states are counted down to −12 eV, or −17 for Bi 6s. A shell may have gaps between its marks, so its centre is a mean and needn't be a level. Weight in a distant band can pull a mark far out, and the centre too.", "The shares of the highest filled and the lowest empty state are means over any states that are degenerate with them. Those within 0.3 eV can differ, since a flatter band nearby can outweigh that state.", "The rest of the states lies in shells that aren't named, such as most elements' outer s, or in no orbital, as between the atoms. Most metals' empty p shells aren't projected on, so their neighbours' counts and shares take in part of that weight.", "The d shell of Lu is wide enough to take in part of the neighbours' states, so its weight in the filled states can be too high.", "r²SCAN puts Lu's filled 4f levels too high, so their centre is too shallow, and their share of the highest filled states can be too high.", "These states are calculated without spin–orbit coupling, which would split Bi 6p and Lu 4f.", "The remaining notes are on the crystal's structure and ground state.", "The ground state's two gaps alone don't show whether spin–orbit coupling has inverted the bands."], "structure": {"cell": {"a": 7.169, "b": 10.979, "c": 5.201, "beta": 131.8}, "sites": [["Lu", "4e", 0, 0.134, 0.25], ["Bi", "4e", 0, 0.6065, 0.25], ["O", "8f", 0.1824, 0.2807, 0.672], ["O", "8f", 0.248, 0.0279, 0.761]], "relaxed_in": "r²SCAN", "starting_structure": "a calculated one from the Open Quantum Materials Database"}, "values": {"filled_shells": {"Lu 5d": {"electrons_per_atom": 1.1, "centre_eV": -2.69, "lower_mark_eV": -5.0, "upper_mark_eV": -0.9}, "Lu 4f": {"electrons_per_atom": 14.0, "centre_eV": -1.68, "lower_mark_eV": -2.1, "upper_mark_eV": -1.2}, "Bi 6s": {"electrons_per_atom": 1.0, "centre_eV": -8.72, "lower_mark_eV": -9.4, "upper_mark_eV": -7.0}, "Bi 6p": {"electrons_per_atom": 1.1, "centre_eV": -4.03, "lower_mark_eV": -4.9, "upper_mark_eV": -2.1}, "O 2p": {"electrons_per_atom": 4.9, "centre_eV": -2.13, "lower_mark_eV": -4.7, "upper_mark_eV": -0.5}}, "shares_within_0.3_eV_of_the_valence_band_top_percent": {"O 2p": 88, "Lu 4f": 9, "Lu 5d": 1, "the rest": 2}, "shares_within_0.3_eV_of_the_conduction_band_bottom_percent": {"O 2p": 52, "Bi 6s": 23, "Lu 4f": 1, "Lu 5d": 1, "the rest": 22}, "shares_of_the_highest_filled_state_percent": {"O 2p": 92, "Lu 4f": 6, "the rest": 1}, "shares_of_the_lowest_empty_state_percent": {"O 2p": 49, "Bi 6s": 23, "Lu 4f": 1, "Lu 5d": 1, "the rest": 26}}, "ground_state": {"method": "r²SCAN", "program": "our DFT code", "energy_above_hull_meV_per_atom": 0, "magnetic_order": "none"}, "notes_on_the_results": {"notes": ["The remaining notes are on the crystal's structure and ground state.", "At its size, the gap in r²SCAN is typically 20 to 40% too narrow, by our tests, and can be under half the real one."]}, "run_times": {"this_property": ["Our DFT code, r²SCAN single point with density of states (12 atoms, 6×6×6 k-mesh, 12×12×12 k-mesh for the density of states): 26 s on 16 vCPUs (AMD EPYC)."]}}